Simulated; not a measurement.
{"formula": "TiVAs2", "space_group": "P-3m1", "property": "magnetic moments under pressure", "method": {"name": "r²SCAN, from cells of slightly less and more volume with the shape and atoms relaxed, at 0 K", "program": "dft", "known_error": "In our tests of r²SCAN on three strongly magnetic metals, the net moment's fall with pressure was within 12% of the measured one in two of them, but three times too small in YFe₂, and in 29 crystals whose d ln m/d ln V was 1 or more, another meta-GGA found no magnetic order in half, and typically differed by a factor of two in the rest."}, "notes": ["The remaining notes are on the crystal's structure and ground state.", "A non-collinear magnetic order, of which none was calculated, may be lower.", "r²SCAN can give a metal moments that are too large, or that the real one lacks, and can choose the wrong order."], "caution": "The crystal's structure or ground state is in some doubt; see the notes after the results.", "structure": {"cell": {"a": 3.62, "c": 6.082}, "sites": [["Ti", "1a", 0, 0, 0], ["V", "1b", 0, 0, 0.5], ["As", "2d", "1/3", "2/3", 0.2526]], "relaxed_in": "r²SCAN", "starting_structure": "a calculated one from the Materials Project"}, "values": {"log_moment_slope_with_log_volume": 1.32, "hydrostatic_bulk_modulus_GPa": 103}, "ground_state": {"method": "r²SCAN", "program": "dft", "energy_above_hull_meV_per_atom": 6, "magnetic_order": "antiferromagnetic"}, "notes_on_the_results": {"notes": ["With 2% less and more volume (steps of 0.02 in ln V), and the shape and atoms relaxed, in the same magnetic order, the pressure changes by +2.13 and −1.98 GPa, which is a bulk modulus of 103 GPa. Each 1% of volume changes a by 0.47% and c by 0.05%.", "The integral of the spin density's size, which is 0.61 μB per atom, changes by −2.72% when squeezed and by +2.56% when stretched, so d ln m/d ln V is 1.32.", "The remaining notes are on the crystal's structure and ground state.", "In its magnetic order, a distortion strains the crystal by up to 0.2% and shifts atoms by up to 0.04 Å, which is averaged out in the structure that is given."]}, "run_times": {"this_property": ["r²SCAN relaxation in a fixed cell, 7 runs (16 atoms, 320 k-points, spin-polarised): from 51 s (2 steps) to 1.7 min (4 steps) on 16 vCPUs (AMD EPYC), summing to 9.5 min."]}}